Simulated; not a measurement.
{"formula": "TiV2W2", "space_group": "P2_1/m", "property": "magnetic moments under pressure", "method": {"name": "r²SCAN, from cells of slightly less and more volume with the shape and atoms relaxed, at 0 K", "program": "dft", "known_error": "In our tests of r²SCAN on three strongly magnetic metals, the net moment's fall with pressure was within 12% of the measured one in two of them, but three times too small in YFe₂, and in 29 crystals whose d ln m/d ln V was 1 or more, another meta-GGA found no magnetic order in half, and typically differed by a factor of two in the rest."}, "notes": ["The values leave out spin–orbit coupling.", "The remaining notes are on the crystal's structure and ground state.", "r²SCAN can give a metal moments that are too large, or that the real one lacks, and can choose the wrong order."], "values": {"log_moment_slope_with_log_volume": 10.7, "hydrostatic_bulk_modulus_GPa": 192}, "structure": {"cell": {"a": 5.146, "b": 4.39, "c": 6.782, "beta": 102.55}, "sites": [["Ti", "2e", 0.2438, 0.25, 0.253], ["V", "2e", 0.0571, 0.25, 0.8454], ["V", "2e", 0.8363, 0.25, 0.4514], ["W", "2e", 0.4446, 0.25, 0.651], ["W", "2e", 0.6568, 0.25, 0.0449]], "relaxed_in": "r²SCAN", "starting_structure": "a calculated one from the Alexandria database"}, "ground_state": {"method": "r²SCAN", "program": "dft", "energy_above_hull_meV_per_atom": 51, "magnetic_order": "antiferromagnetic"}, "notes_on_the_results": {"notes": ["With 2% less and more volume (steps of 0.02 in ln V), and the shape and atoms relaxed, in the same magnetic order, the pressure changes by +3.98 and −3.70 GPa, which is a bulk modulus of 192 GPa. Each 1% of volume changes a by 0.34%, b by 0.34% and c by 0.33%, and the angles too.", "The integral of the spin density's size, which is 0.28 μB per atom, changes by −23.65% when squeezed and by +18.95% when stretched, so d ln m/d ln V is 10.65."]}, "run_times": {"this_property": ["r²SCAN relaxation in a fixed cell, 11 runs (20 atoms, 288 k-points, spin-polarised): from 70 s (4 steps) to 3.4 min (5 steps) on 16 vCPUs, summing to 25 min."]}}